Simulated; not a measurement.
{"formula": "BiFeO4", "space_group": "Cmmm", "property": "effective masses", "method": {"name": "r²SCAN+U without spin–orbit coupling or phonons, as the bare bands' conductivity masses, averaged over each edge's carriers at 300 K", "program": "The DFT code and BoltzTraP2 26.3.1", "known_error": "We have no test on magnets, whose masses depend strongly on the functional and the U."}, "notes": ["A carrier's mass is the harmonic mean over directions.", "The distance to the next band is the least at one k-point, among the states within 0.1 eV of the edge.", "The masses are averaged over magnetic domains.", "Spin–orbit coupling on its heavy atoms can change the masses markedly.", "The moments are held in their order, which a real crystal may have lost at 300 K. Another order, even of nearly the same energy, can halve or double a heavy mass.", "These masses can depend strongly on the U, and with the same U two codes differed by a quarter in one of our tests. Real carriers in such a crystal may hop as small polarons, which are left out.", "The remaining notes are on the crystal's structure and ground state.", "In our tests on oxides, the gap in r²SCAN with a U missed measured ones by 0.5 eV on average, and was about as often too wide as too narrow.", "r²SCAN+U can choose the wrong magnetic order, or give one to a crystal that really has none."], "caution": "Some of these results are doubtful; see the notes after them.", "structure": {"cell": {"a": 6.603, "b": 6.774, "c": 3.243}, "sites": [["Bi", "2a", 0, 0, 0], ["Fe", "2c", 0.5, 0, 0.5], ["O", "4g", 0.3143, 0, 0], ["O", "4j", 0, 0.203, 0.5]], "relaxed_in": "r²SCAN+U (U = 2.5 eV on Fe)", "starting_structure": "a calculated one from the Alexandria database"}, "values": {"electron_mass_mₑ": 0.3, "electron_masses_by_direction_mₑ": {"along a": 0.22, "along c": 0.29, "along b": 0.52}, "electron_density_of_states_mass_mₑ": 0.31, "effective_density_of_conduction_states_at_300_K_per_cm3": 4.4e+18, "distance_to_the_next_conduction_band_of_its_spin_eV": 1.99, "hole_mass_mₑ": 1.6, "hole_masses_by_direction_mₑ": {"along a": 0.96, "along c": 1.9, "along b": 3.2}, "hole_density_of_states_mass_mₑ": 2.6, "effective_density_of_valence_states_at_300_K_per_cm3": 1e+20, "distance_to_the_next_valence_band_of_its_spin_eV": 0.06}, "ground_state": {"method": "r²SCAN+U", "program": "dft", "energy_above_hull_meV_per_atom": 42, "magnetic_order": "antiferromagnetic"}, "notes_on_the_results": {"notes": ["The gap of these bands, 0.60 eV, is well under HSE06's, 1.26, but HSE06 can overstate the gaps of such compounds, so either may be the nearer.", "The real crystal may be a metal, without these band edges.", "The magnetic cell is twice as large as the crystal's primitive cell. That folds the bands, so the next band can be the same one, brought from another wavevector."]}, "run_times": {"this_property": ["r²SCAN+U single point with band energies, 5 runs (12 atoms, 256 k-points, spin-polarised): from 14 s (bands at 113 k-points) to 28 s (bands at 320 k-points) on 16 vCPUs (AMD EPYC), summing to 1.8 min.", "BoltzTraP2, band interpolation and Boltzmann transport (12 atoms, 8 bands, 642 irreducible k-points): 10 s on 4 vCPUs (Intel Xeon).", "Together these used 29 vCPU-minutes."]}}